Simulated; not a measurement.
{"formula": "Mn2(SO4)(OH)2", "space_group": "C2/c", "property": "magnetic ground state among collinear orders", "method": {"name": "r²SCAN+U (U = 1.7 eV on Mn)", "program": "dft", "known_error": "On oxides and halides with a U in our tests, it told rightly whether a magnet has a net moment or is an antiferromagnet in 158 of 184, missed measured ordered moments by 0.3 μB on average, and gave an order to 10 of 11 that really have none. Its competing phases and elements may have used one too. Put on one zero, their energies agreed within 0.13 meV per atom in nine of ten, but about one magnetic run in fifty ended in another state."}, "notes": ["The moments are spins alone, and a site's is that within a sphere whose radius is about 0.4 of its atom's shortest bond.", "In our tests on oxides of divalent Mn or Ni, the gap in r²SCAN with a U was mostly too narrow, by up to 1.8 eV."], "caution": "Some of these results are doubtful; see the notes after them.", "values": {"magnetic_order": "antiferromagnetic", "kind_of_order_is_decided_in_this_method": true, "net_moment_μB_per_formula_unit": 0.0, "site_moments_μB": {"Mn": [4.21, -4.21]}, "list_of_orders": [{"order": "the ground state's order (spins opposed in none of the Mn–Mn pairs at 3.20 Å, all at 3.41 Å, all at 5.31 Å and none at 5.32 Å)", "energy_meV_per_magnetic_atom": -17.2}, {"order": "spins opposed in none of the Mn–Mn pairs at 3.20 Å, all at 3.41 Å, none at 5.31 Å and all at 5.32 Å", "energy_meV_per_magnetic_atom": -16.2}, {"order": "spins opposed in all of the Mn–Mn pairs at 3.20 Å, none at 3.41 Å, none at 5.31 Å and none at 5.32 Å", "energy_meV_per_magnetic_atom": -11.9}, {"order": "spins opposed in all of the Mn–Mn pairs at 3.20 Å, none at 3.41 Å, all at 5.31 Å and all at 5.32 Å", "energy_meV_per_magnetic_atom": -11.5}, {"order": "parallel spins", "energy_meV_per_magnetic_atom": 0}]}, "structure": {"cell": {"a": 11.275, "b": 7.486, "c": 6.138, "beta": 115.2}, "sites": [["Mn", "8f", 0.2509, 0.0975, 0.3187], ["H", "8f", 0.0921, 0.3619, 0.1959], ["S", "4e", 0, 0.8136, 0.25], ["O", "8f", 0.0482, 0.2981, 0.6066], ["O", "8f", 0.1092, 0.0712, 0.9149], ["O", "8f", 0.1855, 0.3668, 0.298]], "relaxed_in": "r²SCAN+U (U = 1.7 eV on Mn)", "starting_structure": "a measured one from the Crystallography Open Database"}, "ground_state": {"method": "r²SCAN+U", "program": "dft", "energy_above_hull_meV_per_atom": 0}, "notes_on_the_results": {"notes": ["By their coarse meshes of k-points, the list's energies can be several meV off.", "Spins are parallel out to 3.19 Å, and opposed in all of the Mn–Mn pairs at 3.40 Å and in all at 3.83 Å. The spins form (010) layers 1.5 to 2.3 Å apart, two up and two down.", "This is the lowest state found from ten collinear starts. The list's distances and energies, per Mn, are from rougher runs with fewer k-points, on the structure relaxed from parallel spins. With the two compared states relaxed and with the full k-points, this state lies 17.8 meV per Mn below parallel spins. The list leaves out further states, from −8.8 up."]}}